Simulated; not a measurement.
{"formula": "Zr3NbV8", "space_group": "R3m", "property": "magnetic ground state among collinear orders", "method": {"name": "r²SCAN", "program": "dft", "known_error": "On metals of V to Ni other than oxides and halides in our tests, it told rightly whether a magnet has a net moment or is an antiferromagnet in 82 of 96, made strong magnets' net moments 14% too large on average, and gave moments to 13 of 22 that have no magnetic order. Its competing phases and elements may have used any of our builds. Put on one zero, their energies agreed within 0.13 meV per atom in nine of ten, but about one magnetic run in fifty ended in another state."}, "notes": ["The moments are spins alone, and a site's is that within a sphere whose radius is about 0.4 of its atom's shortest bond.", "A label such as Zr1 counts that element's sites, in the structure's order.", "Moments that are too large can reverse the polarisation's sign, as they do in iron.", "In our tests r²SCAN made most magnetic metals' net moments too large, a few by over half. A weak moment can be several times too large, and even a large one may not be real."], "caution": "Some of these results are doubtful; see the notes after them.", "values": {"magnetic_order": "ferrimagnetic", "kind_of_order_is_decided_in_this_method": false, "net_moment_μB_per_formula_unit": 2.96, "magnetisation_T": 0.17, "site_moments_μB": {"Zr1": -0.05, "Zr2": 0.09, "Zr3": 0.1, "Nb": -0.19, "V1": -0.98, "V2": -1.42, "V3": 0.77, "V4": 0.75}, "spin_polarisation_at_fermi_level_percent": -10, "list_of_orders": [{"order": "the ground state's order (spins opposed in all of the V1–V3 pairs at 2.56 Å, all of the V1–V4 pairs at 2.56 Å and all of the V2–V3 pairs at 2.63 Å)", "energy_meV_per_magnetic_atom": 0}, {"order": "spins opposed in 2/3 of the V1–V3 pairs at 2.56 Å, 2/3 of the V1–V4 pairs at 2.56 Å and 2/3 of the V2–V3 pairs at 2.63 Å", "energy_meV_per_magnetic_atom": 2.2}, {"order": "spins opposed in 1/3 of the V1–V3 pairs at 2.56 Å, 1/3 of the V1–V4 pairs at 2.56 Å and 1/3 of the V2–V3 pairs at 2.63 Å", "energy_meV_per_magnetic_atom": 3.7}]}, "structure": {"cell": {"a": 5.184, "c": 25.502}, "sites": [["Zr", "3a", 0, 0, 0], ["Zr", "3a", 0, 0, 0.1252], ["Zr", "3a", 0, 0, 0.503], ["Nb", "3a", 0, 0, 0.626], ["V", "3a", 0, 0, 0.3135], ["V", "3a", 0, 0, 0.8141], ["V", "9b", 0.1652, 0.8348, 0.8992], ["V", "9b", 0.1686, 0.8314, 0.3944]], "relaxed_in": "r²SCAN", "starting_structure": "a calculated one from the Alexandria database"}, "ground_state": {"method": "r²SCAN", "program": "dft", "energy_above_hull_meV_per_atom": 64}, "notes_on_the_results": {"notes": ["By their coarse meshes of k-points, the list's energies can be several meV off.", "The polarisation is averaged over about 0.1 eV, and is negative since it favours the minority spin.", "In a separate calculation of its elastic constants at 0 K, a strain lowered the structure's energy, so it came out mechanically unstable. These values are for it undistorted.", "The magnetic order is undecided, since the lowest states are too close to rank with confidence. One of them has a net moment of 2.6 μB per formula unit, and the values are for another. Spins are opposed in all of the V1–V3 pairs at 2.56 Å and in all of the V1–V4 pairs at 2.56 Å.", "This is the lowest state found from 48 collinear starts. The list's distances and energies, per V, are from rougher runs with fewer k-points, on the structure relaxed from parallel spins. Some spins of a parallel start turned over by themselves, so there is no relaxed parallel state to compare with. The list leaves out further states, from +4.2 up."]}}